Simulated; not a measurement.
{"formula": "Pb", "space_group": "Fm-3m", "property": "relaxed structure and ground state", "method": {"name": "vdW-DF2", "program": "VASP 6.6.1", "in_general": "The crystal is relaxed with density functional theory in VASP, a plane-wave PAW code, using vdW-DF2, a nonlocal van der Waals functional, with spin. DFT starts from a learned potential's guess (PET-MAD or PET-OMat) where that lies near the starting structure, and from the starting structure too where the guess goes far. A few collinear magnetic orders are tried wherever a moment survives, and the relaxation keeps the starting symmetry unless such an order lowers it. All this is at 0 K, for perfectly ordered crystals, without zero-point energy, spin–orbit coupling or a Hubbard U. VASP gives the energies, forces and stresses, and our own optimiser moves the atoms and the cell, with the stress corrected for the finite cutoff."}, "values": {"volume_Å3_per_atom": 35.94, "density_g_per_cm3": 9.57, "formation_energy_eV_per_atom": 0.0, "band_gap_eV": 0.0, "magnetic_order": "none"}, "structure": {"cell": {"a": 5.238}, "sites": [["Pb", "4a", 0, 0, 0]], "relaxed_in": "vdW-DF2", "starting_structure": "a measured one from the Crystallography Open Database", "before_relaxation": {"space_group": "Fm-3m", "cell": {"a": 4.95}, "sites": [["Pb", "4a", 0, 0, 0]]}}, "measured": ["Measured at an unlisted temperature: a = 4.950 Å (Bouad et al., Journal of Solid State Chemistry 173, 189, 2003; COD 1531228). The relaxed volume is 18.5% larger."], "notes_on_the_results": {"notes": ["Relaxed Pb: space group Fm-3m, 1 atom in the primitive cell, 35.94 Å³ per atom, 9.57 g/cm³", "Neighbours: Pb has 12 Pb at 3.70 Å [cuboctahedron].", "Formation energy: 0.000 eV per atom, from fcc Pb (space group Fm-3m).", "Magnetism: no moments survive from a start with parallel spins.", "Band gap (vdW-DF2): none, so it is a metal. The density of states at the Fermi level, averaged over about 0.1 eV, is 0.60 per eV per atom."]}, "run_times": {"this_calculation": ["VASP, vdW-DF2 single point (1 atom, 5×5×5 k-mesh, spin-polarised, light settings): 11 s on 16 vCPUs (AMD EPYC).", "The learned potential PET-OMat, finite-difference Hessian to precondition DFT's relaxation, 2 runs (1 atom): 8 to 9 s each on 4 vCPUs (AMD EPYC).", "VASP, vdW-DF2 relaxation, 2 runs (1 atom): 20 s (14×14×14 k-mesh, 3 steps) and 49 s (11×11×11 k-mesh, 4 steps) on 16 vCPUs.", "VASP, vdW-DF2 single point with band energies (1 atom, 11×11×11 k-mesh, bands at 108 k-points): 23 s on 16 vCPUs (AMD EPYC).", "Together these used 29 vCPU-minutes."]}}